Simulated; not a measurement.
{"formula": "BaSr2In2O6", "space_group": "I4mm", "property": "electric field gradients and quadrupole couplings", "method": {"name": "r²SCAN", "program": "dft", "known_error": "In our tests on 74 crystals, 83 quadrupole couplings of various elements lay typically 10% from the measured ones, and within 25% four times in five, though small ones can be far off."}, "notes": ["The gradients are for atoms at rest. Vzz is the tensor's principal value of largest size. A coupling is the size of eQVzz/h, for the isotope's tabulated quadrupole moment Q (Stone, IAEA, INDC(NDS)-0833, 2021). A site's number counts its element's sites in the structure's order.", "Spin–orbit coupling is left out, which can move the gradients at and beside In. In our tests it moved some heavy elements' by next to nothing, and Bi's in Bi₂Se₃ by over half.", "The remaining notes are on the crystal's structure and ground state.", "The gap of an oxide of Zn, Cd, In or tetravalent Sn in r²SCAN is often half the real one."], "values": {"sites": {"Ba": {"Vzz_1e21_V_per_m2": -11.6, "asymmetry": 0.0, "isotope": "137Ba", "quadrupole_coupling_size_MHz": 66.4, "highest_NQR_line_MHz": 33.2}, "Sr1": {"Vzz_1e21_V_per_m2": -3.61, "asymmetry": 0.0, "isotope": "87Sr", "quadrupole_coupling_size_MHz": 26.6, "highest_NQR_line_MHz": 4.44}, "Sr2": {"Vzz_1e21_V_per_m2": -6.53, "asymmetry": 0.0, "isotope": "87Sr", "quadrupole_coupling_size_MHz": 48.2, "highest_NQR_line_MHz": 8.03}, "In1": {"Vzz_1e21_V_per_m2": 6.97, "asymmetry": 0.0, "Vzz_axis": "along c (towards a neighbouring O)", "isotope": "115In", "quadrupole_coupling_size_MHz": 130, "highest_NQR_line_MHz": 21.7}, "In2": {"Vzz_1e21_V_per_m2": 6.16, "asymmetry": 0.0, "Vzz_axis": "along c (towards a neighbouring O)", "isotope": "115In", "quadrupole_coupling_size_MHz": 115, "highest_NQR_line_MHz": 19.2}, "O1": {"Vzz_1e21_V_per_m2": 4.4, "asymmetry": 0.0, "isotope": "17O", "quadrupole_coupling_size_MHz": 2.72, "highest_NQR_line_MHz": 0.817}, "O2": {"Vzz_1e21_V_per_m2": 1.61, "asymmetry": 0.0, "isotope": "17O", "quadrupole_coupling_size_MHz": 0.995, "highest_NQR_line_MHz": 0.299}, "O3": {"Vzz_1e21_V_per_m2": 8.54, "asymmetry": 0.47, "isotope": "17O", "quadrupole_coupling_size_MHz": 5.28, "highest_NQR_line_MHz": 1.52}, "O4": {"Vzz_1e21_V_per_m2": 8.03, "asymmetry": 0.4, "isotope": "17O", "quadrupole_coupling_size_MHz": 4.97, "highest_NQR_line_MHz": 1.45}}}, "structure": {"cell": {"a": 4.143, "c": 20.713}, "sites": [["Ba", "2a", 0, 0, 0], ["Sr", "2a", 0, 0, 0.1837], ["Sr", "2a", 0, 0, 0.3643], ["In", "2a", 0, 0, 0.5843], ["In", "2a", 0, 0, 0.7811], ["O", "2a", 0, 0, 0.4827], ["O", "2a", 0, 0, 0.8807], ["O", "4b", 0, 0.5, 0.1057], ["O", "4b", 0, 0.5, 0.2637]], "relaxed_in": "r²SCAN", "starting_structure": "a calculated one from the Materials Project"}, "ground_state": {"method": "r²SCAN", "program": "dft", "energy_above_hull_meV_per_atom": 46, "magnetic_order": "none"}, "notes_on_the_results": {"notes": ["By Löwdin's projections, In1's p orbital along the axis of Vzz holds 0.42 electrons, and the two across it 0.43 each on average; In2's p orbital along the axis of Vzz holds 0.42 electrons, and the two across it 0.43 each on average. These counts move charge from anions to cations, so they compare only between sites with like neighbours, and to about 0.03 electron. In our tests an imbalance of under 0.2 electron followed the gradient poorly."]}, "run_times": {"this_property": ["r²SCAN single point with electric field gradients (11 atoms, 243 k-points): 13 s on 4 vCPUs (AMD EPYC).", "r²SCAN single point (11 atoms, 243 k-points): 16 s on 4 vCPUs (AMD EPYC).", "Together these used 1.9 vCPU-minutes."]}}